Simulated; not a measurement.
{"formula": "MnIn2AlS6", "space_group": "C2/c", "property": "dielectric response", "method": {"name": "r²SCAN finite displacements for the vibrations and the Born charges, by forces and Berry phases, and PBEsol+U (U = 3.9 eV on Mn) perturbation theory for the electronic permittivity, at 0 K, in its magnetic order and averaged over that order's domains", "program": "dft", "known_error": "In our tests on magnetic insulators, nearly all with a U, PBEsol's electronic permittivity on its own structures was typically 17% above the measured one (17 crystals, whose mean errors ran from 5 to 40%), and in CrN, where it stood in as it does here, both permittivities were about 35% above those of one measured film."}, "notes": ["The indices and the reflectance, at normal incidence, hold well below the gap and above the vibrations, and the polarisability is by Clausius and Mossotti's relation. A single permittivity is a mean over directions, and the single index and the reflectance follow from the mean electronic permittivity. The principal indices are listed lowest first, and the birefringence is their spread.", "Tensors have x along a and y in the plane of a and b, and a Born tensor is that of the atom at its site's listed position, with a row for each direction of the field. An element's sites are numbered in the structure's order.", "The listed frequencies are harmonic, at Γ and transverse, with each degenerate set given once. Stability away from Γ wasn't calculated.", "The remaining notes are on the crystal's structure and ground state.", "r²SCAN can choose the wrong magnetic order, or give one to a crystal that really has none."], "caution": "Some of these results are doubtful; see the notes after them.", "values": {"static_permittivity": 20.7, "electronic_permittivity": 11.8, "ionic_permittivity": 8.92, "refractive_index": 3.43, "principal_refractive_indices": [3.056, 3.54, 3.658], "birefringence": 0.603, "reflectance_below_the_gap": 0.301, "electronic_polarisability_Å3_per_formula_unit": 39.6, "static_permittivity_tensor": [[25.9, 0, 2.1], [0, 19.2, 0], [2.1, 0, 16.9]], "electronic_permittivity_tensor": [[12.0, 0, -1.19], [0, 13.4, 0], [-1.19, 0, 9.87]], "born_charges_e": [{"site": "Mn", "mean": 2.62, "tensor": [[1.9, 0, -0.6], [0, 3.12, 0], [0.02, 0, 2.85]]}, {"site": "In", "mean": 3.27, "tensor": [[3.57, 0.37, 0.37], [0.42, 3.34, 0.28], [-0.02, -0.21, 2.92]]}, {"site": "Al", "mean": 3.41, "tensor": [[2.84, 0, -0.47], [0, 3.76, 0], [0.45, 0, 3.64]]}, {"site": "S1", "mean": -2.11, "tensor": [[-2.51, -0.48, -0.15], [-0.61, -2.03, 0.06], [-0.41, 0.13, -1.78]]}, {"site": "S2", "mean": -1.91, "tensor": [[-1.48, -0.95, -0.3], [-1.09, -2.17, 0.2], [-0.3, 0.3, -2.08]]}, {"site": "S3", "mean": -2.28, "tensor": [[-1.94, -0.89, 0.61], [-0.9, -2.58, -0.13], [0.49, -0.22, -2.3]]}], "infrared_active_frequencies_cm-1": [54, 69, 73, 90, 109, 122, 122, 146, 156, 174, 205, 209, 225, 240, 255, 267, 269, 289, 305, 328, 332, 334, 340, 358, 360, 363, 381], "permittivity_that_each_adds": [3.31, 0.53, 0.33, 0.01, 0.12, 0.0, 0.23, 0.05, 0.11, 0.04, 0.47, 0.0, 0.02, 0.31, 0.02, 0.58, 0.2, 0.5, 0.46, 0.12, 0.21, 0.32, 0.24, 0.08, 0.28, 0.34, 0.04], "other_optical_frequencies_cm-1": [50, 63, 82, 83, 86, 92, 96, 104, 111, 134, 151, 170, 177, 197, 198, 225, 232, 258, 282, 283, 305, 314, 321, 335, 342, 351, 356, 359, 367, 373], "highest_polar_longitudinal_frequency_cm-1": 391}, "structure": {"cell": {"a": 11.94, "b": 10.813, "c": 6.6, "beta": 95.35}, "sites": [["Mn", "4e", 0, 0.0855, 0.25], ["In", "8f", 0.1824, 0.4018, 0.2855], ["Al", "4e", 0, 0.7521, 0.25], ["S", "8f", 0.108, 0.0823, 0.6238], ["S", "8f", 0.1115, 0.2256, 0.0811], ["S", "8f", 0.1297, 0.3946, 0.6373]], "relaxed_in": "r²SCAN", "starting_structure": "a calculated one from the Alexandria database"}, "ground_state": {"method": "r²SCAN", "program": "dft", "energy_above_hull_meV_per_atom": 84, "magnetic_order": "antiferromagnetic"}, "notes_on_the_results": {"notes": ["Perturbation theory here doesn't take r²SCAN with spin, so the electronic permittivity is PBEsol+U's, on the same structure. HSE06 gave no electronic permittivity. One of its runs stopped before its end. So PBEsol stood in for HSE06, with a U of 3.9 eV on Mn. In our tests PBEsol+U's value was 8 to 34% above HSE06's in seven magnets, and 81% in one with a narrow gap, so it doesn't compare well with another crystal's in HSE06.", "Of the 8.92 that the ions add to the mean permittivity, 3.31 comes from the vibration at 54 cm⁻¹ (kinetic energy 75% S and 24% In). The polar vibrations' mean frequency, weighted by what each adds and taken over inverse squares, is 81 cm⁻¹.", "The lowest optical vibration's kinetic energy is 66% In and 28% S, and the highest one's 76% S and 19% Al.", "With so narrow a gap the electronic permittivity can be far off.", "The structure's symmetry forbids piezoelectricity.", "For comparison, the crystal was relaxed again and calculated wholly in PBEsol, with a U of 3.9 eV on Mn. Its volume there is 1.1% smaller. Its gap on the k-mesh is then 0.22 eV. That gives a mean electronic permittivity of 14.72 and a static one of 23.6, with the lowest vibration at 45 cm⁻¹. That relaxation, and any run in PBEsol with phonons or Berry phases, count in this record's times, but not in its values.", "The remaining notes are on the crystal's structure and ground state.", "In its magnetic order, a distortion strains the crystal by up to 0.2%, which is averaged out in the structure that is given.", "Without a U, the gap in r²SCAN of a compound with moments on an open d shell can be several times too narrow."]}, "run_times": {"this_property": ["r²SCAN finite-difference Γ-point phonons with their ground state (40 atoms, 48 k-points, spin-polarised): 76 min on 16 vCPUs (Intel Xeon).", "r²SCAN single point with Berry-phase polarisation, 61 runs (40 atoms, 80 k-points, spin-polarised): 59 s to 5.8 min each on 16 vCPUs, summing to 3.3 h.", "HSE06 single point (40 atoms, 12 k-points, spin-polarised): 2.2 min on 16 vCPUs (Intel Xeon).", "HSE06 DFPT permittivity and Born charges with their ground state, unfinished (40 atoms, 12 k-points, spin-polarised): 13 h on 32 vCPUs (Intel Xeon).", "PBEsol+U single point, 5 runs (40 atoms, spin-polarised): from 8 s (12 k-points) to 51 s (64 k-points) on 16 vCPUs, summing to 2.1 min.", "PBEsol+U search for the lowest filling of the orbitals (40 atoms, 4 k-points, spin-polarised, light settings): 90 s on 4 vCPUs (Intel Xeon).", "PBEsol+U single point with band energies, 6 runs (40 atoms, 48 k-points, spin-polarised): from 24 s (bands at 15 k-points) to 4.5 min (bands at 53 k-points) on 16 vCPUs, summing to 12 min.", "PBEsol+U DFPT permittivity and Born charges with their ground state (40 atoms, 48 k-points, further k-points of its own for the field's response, spin-polarised): 7.0 min on 16 vCPUs (Intel Xeon).", "PBEsol+U relaxation (40 atoms, 24 k-points, spin-polarised, 6 steps): 46 s on 16 vCPUs (Intel Xeon).", "PBEsol+U DFPT Γ-point phonons, permittivity and Born charges with their ground state (40 atoms, 48 k-points, further k-points of its own for the field's response, spin-polarised): 45 min on 16 vCPUs (Intel Xeon).", "Together these used 521 vCPU-hours."]}}